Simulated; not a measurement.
{"step": "Ru(cod)(CO)3* → Ru(CO)3* + cod*", "covered_by": "O*, 12 in the cell, or 7.5 a nm²", "abbreviations": {"cod": "1,5-cyclooctadiene, C8H12"}, "face": "Ru(0001)", "about": "Part of a network of reactions for the thermal atomic layer deposition of Ru on itself. The slab was cut from the crystal at rev-vdW-DF2's lattice (a = 2.711, c = 4.276 Å), and is 6.4 Å thick, with its lowest 50% of atoms held. In rev-vdW-DF2's tests of this slab with Cl, CO and an adatom, a finer k-mesh than the energies' moved an energy of adsorption by up to 0.01 eV (0.5%), a wider cell (where the site was the same) by 0.01 eV (0.6%), and more held layers by 0.07 eV (3.3%), where the percentages are of those energies' mean size.", "method": "Plane-wave PAW DFT in our DFT code. rev-vdW-DF2 made the structures and vibrations, from starts that learned potentials proposed, and r²SCAN+rVV10, optB88-vdW and RPBE are single points on those structures. optB88-vdW is close kin to rev-vdW-DF2, so their agreement shows little. RPBE has no dispersion, so it binds large fragments too weakly, to the slab and to each other. A star marks what is adsorbed. Energies are electronic, with no zero-point energy unless they say so. PET-MAD ran with D3 dispersion. The slab is Ru100, with its lowest 50 atoms held, in a cell of 1.59 nm² by 27.5 Å, with a dipole correction. Its k-mesh is 2×2 shifted for structures and 3×3 shifted for energies, which are extrapolated from a Gaussian smearing of 0.2 eV. Each energy had a search for lower electronic states. rev-vdW-DF2's also tested for a magnet, and the other methods have spin only where it found one. In a bond or a structure the slab's atoms are marked (s) and the layer's (l), and z is from the slab's highest atom under the layer alone. Atoms count as bonded within 1.22 times the sum of their covalent radii plus 0.1 Å, and hollows of different stacking aren't told apart. Wavenumbers are with the slab held still, so by the reduced mass the stretch of a bond to one of its atoms is too low, by up to about half where that atom is much the lighter. The layer is held still too, so the stretch of a heavy atom's bond to one of its light atoms can be several times too low. The layer's copies are spectators, and whatever the equation names is added to them. Every structure has that same count, which stay whole on the slab but are arranged anew, and its energy is taken against the layer alone, as its own search arranged it, which needn't be the lowest way. What is added can squeeze the spectators into the rest of a small cell, which can cost more than on a wide face at this coverage. Only a metal atom that is added, bare or in a complex, may bond to spectators, and not if one of its ligands is their like. Any other bond to one counts as another species, and so as another step. Whether such a layer would form, or last at a process's temperature, isn't tested here. Each reactant and product is at its lowest found, in a cell of its own with the whole layer. But Ru(cod)(CO)3* was sought by landing the free molecule, so a lower form may lie behind a barrier. A path may pass through such a form, and the values still count from the given one.", "the_layer_alone_in_rev-vdW-DF2": {"copies_by_their_bonds": {"O to 3 Ru": 12}}, "search": "The learned potential PET-MAD began 64 scans, tried tops in 64 further arrangements of the spectators, and refined the lowest. Another search began from a low pose of Ru(cod)(CO)3* that DFT had relaxed. DFT tried only the lowest few paths, and a lower one may exist. Moves between sites, of the spectators too, are taken to be faster than the step.", "known_errors": ["Against 15 barriers of small molecules on Ru, Rh, Ir and NiAl, derived from measurements (three are those of functionals that match molecular beams, one of them RPBE), the mean absolute error was 0.41 eV (46% of the mean size) in rev-vdW-DF2, 0.50 (55%) in r²SCAN+rVV10, 0.35 (39%) in optB88-vdW and 0.16 (18%) in RPBE. On average rev-vdW-DF2 put the 7 from the gas 0.56 eV (77%) too low, the 5 splittings on the surface 0.29 eV (31%) too low and the 3 recombinations 0.28 eV (22%) too high. In rev-vdW-DF2, 29 differences between them of over 0.2 eV (0.87 on average) were 58% off, and 86% had the right sign. So rev-vdW-DF2 missed our pass mark (0.2 eV and 25%, with differences under 50% off and 85% right in sign). RPBE met it. Trends between faces are barely tested. No measured case had a halogen, a precursor or a large ligand, or was on Mo or a silicide.", "In all 26 whole reactions that were checked against tabulated enthalpies (of metal halides, carbonyls and RuO₄), all four methods put the way from the gaseous precursor to the film too far uphill, by a mean 1.6 to 1.9 eV a molecule (47% to 57% of the mean size). Their spread doesn't show this error, and how it's shared among the steps is unknown.", "That check is of clean faces. Among spectators only two values were checked, water's binding among O on Ru and CO's barrier to burning among O on Rh (with 0.44 of a layer, against the measured 0.5), and the mean absolute error was 0.18 eV (20% of the mean size) in rev-vdW-DF2, 0.33 (37%) in r²SCAN+rVV10, 0.18 (21%) in optB88-vdW and 0.27 (30%) in RPBE. These are too few for a pass.", "A lower arrangement may exist. A fragment that is no step's reactant has seldom had such a start.", "Of 161 random states and tops on covered faces, a search twice as long from another seed found one lower by over 0.1 eV for 29 (18%), by 1.12 eV at most, and only a higher one for 25. It found one for 1 of the 2 that had none.", "In 14 random cases with no spin in the narrower cells, VASP's r²SCAN+rVV10 gave the saddles' heights over their two ends within 0.008 eV of this program's on average (1.0% of their mean size), and 0.04 eV at worst."], "outcome": "On the lowest proposed path DFT couldn't converge this step's saddle, so the barrier is only an estimate, which may be too high or too low. The top is no stationary point: DFT relaxed it with its reacting coordinates held where PET-MAD's path was highest, and with springs on any other bond within the adsorbate that was about to part. Its distances from the slab were held too, as a first relaxation slid away from that point or was otherwise unsound. ", "entrance": "PET-MAD pressed the molecule through the layer onto the slab and lifted it off in several ways, and DFT relaxed only the highest point of the lowest one or two, with the height of its centre held and springs that keep its bonds from stretching far, which can raise it. A point whose layer then moved by over 0.8 Å is passed over, so the easiest way in may be lower. It lay 2.2 Å from the slab, and at -0.76 eV against the free molecule in rev-vdW-DF2. So no clear barrier over the gas was seen, but the potential may hide one further in. In rev-vdW-DF2 it takes 1.4 eV/Å to hold it there, so it's on a steep slope, and the top lies elsewhere. The layer moved by up to 0.4 Å in that relaxation, so a point further in may lie higher.", "in_rev-vdW-DF2": {"apart": {"Ru(cod)(CO)3*": "Ru to 2 Ru; C to 3 Ru; C to 2 Ru (×2); O to 1 Ru"}, "at_the_top": {"bonds_to_the_slab_Å": {"Ru1–Ru(s)": [2.6, 2.67, 2.79], "C24–Ru(s)": [2.22]}, "own_bonds_Å": {"C2–C4": 1.35, "C4–C6": 1.5, "C6–C9": 1.55, "C9–C12": 1.5, "C12–C14": 1.35, "C14–C16": 1.5, "C2–C19": 1.5, "C16–C19": 1.56, "Ru1–C22": 1.88, "C22–O23": 1.16, "Ru1–C24": 2.03, "C24–O25": 1.17, "Ru1–C26": 1.93, "C26–O27": 1.16}, "bader_charge_e": -0.03, "bader_charges_e": {"Ru1": 0.52, "C2": -0.04, "C4": -0.03, "C6": 0.05, "C9": 0.04, "C12": -0.05, "C14": -0.04, "C16": 0.05, "C19": 0.04, "C22": 0.94, "O23": -1.1, "C24": 0.73, "O25": -1.07, "C26": 0.86, "O27": -1.09}, "work_function_eV": {"the_layer_alone": 6.06, "with_it": 5.27}, "wavenumbers_cm-1": "24i 13i 27 34 41 51 55 60 75 85 88 108 123 132 160 174 205 236 264 276 309 340 366 368 387 393 421 456 474 476 479 488 618 663 703 741 810 817 845 850 903 947 967 980 986 1006 1066 1076 1150 1162 1167 1214 1238 1250 1293 1300 1329 1337 1378 1387 1420 1423 1441 1471 1609 1627 1820 1951 1985 2914 2916 2957 2961 2972 2984 2997 3009 3036 3044 3051 3064", "to_the_nearest_spectators_Å": ["H13–O(l) 2.48", "H15–O(l) 2.82", "O27–O(l) 2.86"]}}, "notes_on_the_results": {"doubts": ["Ru(cod)(CO)3* has a ligand that touches its Ru only by another atom than the usual C, which is 2.66 Å away.", "Ru(cod)(CO)3* has a ligand that touches its Ru only by another atom than the usual C, which is 2.79 Å away.", "Ru(cod)(CO)3* on the clean face has a ligand that touches its Ru only by another atom than the usual C, which is 2.65 Å away.", "Ru(cod)(CO)3* on the clean face has a ligand that touches its Ru only by another atom than the usual C, which is 2.76 Å away."]}, "run_times": ["a search for a fragment's layers with the learned potential PET-MAD (137 atoms): 3,325 s on 16 vCPUs (AMD EPYC).", "anneals by molecular dynamics, and relaxations with a learned potential, and not DFT (112 atoms): 113 s on one shared H100.", "relaxations with a learned potential, and not DFT (112 atoms): 1 s on one shared H100.", "rev-vdW-DF2 relaxation of a slab in our DFT code, 4 runs (112 atoms): 83 to 99 s each on 16 vCPUs (AMD EPYC).", "rev-vdW-DF2 single point on a slab in our DFT code, with a search for lower electronic states, 4 runs (112 to 139 atoms): 66 to 1,840 s each on 16 vCPUs (AMD EPYC, Intel Xeon).", "a search for a fragment's poses with the learned potential PET-MAD (127 atoms): 1,693 s on 16 vCPUs (Intel Xeon).", "a search for a step's saddles with the learned potential PET-MAD, 3 runs (127 to 139 atoms): 2,043 to 5,718 s each on 16 vCPUs (AMD EPYC).", "a search for a fragment's poses among spectators with the learned potential PET-MAD (139 atoms): 1,129 s on 16 vCPUs (AMD EPYC).", "rev-vdW-DF2 search for a saddle and its ends in our DFT code, with the learned potential PET-MAD choosing the steps (139 atoms): 7,080 s on 16 vCPUs (AMD EPYC).", "r²SCAN+rVV10 single point on a slab in our DFT code, with a search for lower electronic states, 2 runs (112 to 139 atoms): 411 to 652 s each on 16 vCPUs (AMD EPYC).", "optB88-vdW single point on a slab in our DFT code, with a search for lower electronic states, 2 runs (112 to 139 atoms): 93 to 325 s each on 16 vCPUs (AMD EPYC, Intel Xeon).", "RPBE single point on a slab in our DFT code, with a search for lower electronic states, 2 runs (112 to 139 atoms): 111 to 350 s each on 16 vCPUs (AMD EPYC, Intel Xeon).", "rev-vdW-DF2 relaxation of a held top in our DFT code, with the learned potential PET-MAD choosing the steps (139 atoms): 246 s on 16 vCPUs (Intel Xeon).", "rev-vdW-DF2 force constants of an adsorbate by finite differences in our DFT code, 5 runs (139 atoms): 1,441 to 4,234 s each on 16 vCPUs (AMD EPYC, Intel Xeon)."]}